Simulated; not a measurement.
{"formula": "Ta2VS6", "space_group": "C2/m", "property": "plasma frequency and Fermi velocity", "method": {"name": "r²SCAN+rVV10", "program": "The DFT code and BoltzTraP2 26.3.1", "known_error": "In our tests on 28 metals, its plasma frequencies missed the measured ones by 13% in the median and were mostly too high, most of all in the magnets Fe and FeSn, at 1.7 and 2.6 times the measured."}, "notes": ["BoltzTraP2 interpolated the bands from 820 irreducible k-points. The sums over the Fermi surface are at 300 K, without spin–orbit coupling. The plasma frequency is Drude's, unscreened. All electrons are taken to have one mean free path λ, which isn't calculated. Correlations that make electrons heavier are left out.", "These are the figures of the magnetic order that is given, and can change much with that order.", "The remaining notes are on the crystal's structure and ground state.", "Without a U, r²SCAN+rVV10 can turn an insulating sulfide or selenide with moments into a metal, as r²SCAN did GaV₄S₈ in our tests, though most such metals had no gap in HSE06 either.", "r²SCAN+rVV10 can give a metal moments that are too large, or that the real one lacks, and can choose the wrong order."], "caution": "Some of these results are doubtful; see the notes after them.", "structure": {"cell": {"a": 15.62, "b": 3.401, "c": 7.135, "beta": 107.85}, "sites": [["Ta", "4i", 0.3484, 0, 0.6828], ["V", "2a", 0, 0, 0], ["S", "4i", 0.1634, 0, 0.0817], ["S", "4i", 0.1718, 0, 0.5768], ["S", "4i", 0.5034, 0, 0.754]], "relaxed_in": "r²SCAN+rVV10", "starting_structure": "a calculated one from the Alexandria database"}, "values": {"plasma_frequency_eV": 1.18, "rms_fermi_velocity_1e5_m_per_s": 1.82, "resistivity_times_mean_free_path_1e-16_ohm_m2": 81.1, "lowest_plasma_frequency_eV": 0.47, "highest_plasma_frequency_eV": 1.72, "resistivity_times_mean_free_path_along_best_axis_1e-16_ohm_m2": 39.9, "resistivity_times_mean_free_path_along_worst_axis_1e-16_ohm_m2": 492}, "ground_state": {"method": "r²SCAN+rVV10", "program": "dft", "energy_above_hull_meV_per_atom": 0, "magnetic_order": "antiferromagnetic"}, "notes_on_the_results": {"notes": ["The plasma frequency is 1.72 eV along b, 0.99 at 6° from the normal to the ab plane and 0.47 at 6° from a, with a root mean square of 1.18. On their own k-mesh, these sums have 0.32 states per eV and atom at the Fermi level.", "The resistivity times λ is 39.9 × 10⁻¹⁶ Ω m² along b, 101 at 7° from c and 492 at 7° from the normal to the bc plane, with a harmonic mean of 81.1.", "In this method it has few carriers, whose number rests on a slight overlap of the bands, so these figures are only rough.", "The remaining notes are on the crystal's structure and ground state.", "In its magnetic order, a distortion shifts atoms by up to 0.01 Å, which is averaged out in the structure that is given."]}, "run_times": {"this_property": ["r²SCAN+rVV10 single point with band energies, 6 runs (18 atoms, 320 k-points, spin-polarised): from 38 s (bands at 123 k-points) to 2.0 min (bands at 410 k-points) on 16 vCPUs, summing to 6.7 min.", "BoltzTraP2, band interpolation and Boltzmann transport, 3 runs (18 atoms, 10 bands): from 4 s (123 irreducible k-points) to 5 s (820 irreducible k-points) on 4 vCPUs, summing to 13 s.", "Together these used 1.8 vCPU-hours."]}}